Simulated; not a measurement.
{"formula": "Ni4CuSi", "space_group": "C2/m", "property": "relaxed structure and formation energy", "method": {"name": "r²SCAN", "program": "dft", "known_error": "On alloys and other crystals with few anions or none in our tests, it missed measured formation enthalpies by 0.05 eV per atom and volumes by 1.5% on average. Its competing phases and elements may have used any of our builds. Put on one zero, their energies agreed within 0.13 meV per atom in nine of ten, but about one magnetic run in fifty ended in another state."}, "notes": ["A learned potential took the relaxation's first steps, and DFT finished it. No distortion of lower symmetry was looked for, except any that an order of spins or orbitals brings, so the crystal may be unstable against one.", "The hull is built from a list of measured and predicted phases of these elements, in the same method. Most of those were relaxed by a learned potential and then loosely by DFT, which in a few left the potential's cell as it was.", "In our tests the cohesive energies of 22 transition metals missed by 0.4 eV per atom on average, and a compound carries its elements' errors in proportion.", "The states at the Fermi level are averaged over about 0.1 eV.", "A label such as Ni1 counts that element's sites, in the structure's order.", "The formation energy is relative to ferromagnetic fcc Ni, fcc Cu and diamond Si.", "Our list of phases has no other structure of this formula, so none was compared."], "structure": {"cell": {"a": 8.366, "b": 2.565, "c": 6.459, "beta": 112.82}, "sites": [["Ni", "4i", 0.33, 0, 0.1796], ["Ni", "4i", 0.3468, 0, 0.658], ["Cu", "2a", 0, 0, 0], ["Si", "2c", 0, 0, 0.5]], "relaxed_in": "r²SCAN", "before_relaxation": {"source": "a calculated one from the Alexandria database", "space_group": "C2/m", "cell": {"a": 8.518, "b": 2.605, "c": 6.475, "beta": 112.57}, "sites": [["Ni", "4i", 0.3294, 0, 0.1813], ["Ni", "4i", 0.3483, 0, 0.6566], ["Cu", "2a", 0, 0, 0], ["Si", "2c", 0, 0, 0.5]]}}, "values": {"formation_energy_eV_per_atom": -0.197, "energy_above_hull_meV_per_atom": 94, "cohesive_energy_eV_per_atom": 4.73, "band_gap_eV": 0.0, "states_at_fermi_level_per_eV_per_atom": 0.61, "unenhanced_sommerfeld_coefficient_mJ_per_K2_per_mol_of_atoms": 1.44, "density_g_per_cm3": 8.49, "volume_Å3_per_atom": 10.65, "magnetic_order": "none", "dimensions_of_bonding": 3, "is_polar": false, "nearest_neighbours_Å": {"Ni–Si": 2.31, "Ni–Cu": 2.44}, "neighbours": {"Ni1": "2 Si at 2.38 Å, 7 Ni at 2.48 to 2.56 Å and 3 Cu (2 at 2.51 and 1 at 2.55 Å) [cuboctahedron]", "Ni2": "3 Si (2 at 2.31 and 1 at 2.68 Å), 7 Ni at 2.42 to 2.56 Å and 2 Cu at 2.44 Å", "Cu": "10 Ni (4 at 2.44, 4 at 2.51 and 2 at 2.55 Å) and 2 Cu at 2.56 Å [cuboctahedron]", "Si": "10 Ni (4 at 2.31, 4 at 2.38 and 2 at 2.68 Å) and 2 Si at 2.56 Å [cuboctahedron]"}, "shortest_distances_of_other_pairs_Å": {"Cu–Si": 3.23}, "lowest_mixture_of_other_formulas": [{"formula": "Ni3Si", "space_group": "Pm-3m", "share_of_atoms": 0.667, "formation_energy_eV_per_atom": -0.437, "structure_is_from": "the Materials Project"}, {"formula": "Cu", "share_of_atoms": 0.167}, {"formula": "Ni", "share_of_atoms": 0.167}], "energy_above_that_mixture_meV_per_atom": 94}, "notes_on_the_results": {"notes": ["No lower state came from starting with parallel or opposed spins."]}, "run_times": {"relaxation_and_ground_state": ["The learned potential PET-OMat, first guess at the structure, which DFT may not use (6 atoms): 8 s on 4 vCPUs (AMD EPYC).", "r²SCAN single point, 11 runs (6 atoms): from 5 s (600 k-points, light settings) to 85 s (525 k-points, spin-polarised, light settings) on 4 vCPUs, summing to 7.6 min.", "r²SCAN single point, 2 runs (12 atoms, spin-polarised, light settings): 23 s (300 k-points) and 27 s (270 k-points) on 16 vCPUs (Intel Xeon).", "r²SCAN relaxation, 2 runs (6 atoms): 17 s (1,458 k-points, 4 steps) and 20 s (600 k-points, 7 steps) on 16 vCPUs (Intel Xeon).", "r²SCAN single point with band energies (6 atoms, 735 k-points, bands at 908 k-points): 13 s on 16 vCPUs (Intel Xeon).", "Together these used 58 vCPU-minutes."]}}